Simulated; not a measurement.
{"formula": "Ca5Te4S", "space_group": "Immm", "property": "Seebeck coefficient against doping and temperature", "of": {"carriers": "electrons"}, "method": {"name": "Boltzmann equation at a constant relaxation time, on r²SCAN's bands with spin–orbit coupling and without rVV10", "program": "The DFT code and BoltzTraP2 26.3.1", "known_error": "In our only tests with gaps over 1 eV in r²SCAN, on three oxides and TiCoSb, whose gaps reach 2.2 eV, it fell short of all 14 measured coefficients, typically by a third. Our checks add no k-points between the lines that a note describes, so a value can occasionally be off by several times what they show, above all where many bands cross near an edge, as in a supercell."}, "notes": ["Each mass is that of one parabolic band with as many electrons and the same conductivity or Seebeck coefficient.", "The values without an axis are for grains of all orientations side by side.", "While one sign of carrier conducts, the coefficient depends on how the relaxation time changes with energy, and not on its length. The second set of values has scattering in proportion to the density of states, which in doped crystals missed measurements by more, nearly always falling short, and sometimes had the wrong sign.", "The highest power factor is sought among the dopings of 10¹⁷ to 10²¹ per cm³ that give the coefficient the carriers' own sign, and leave the Fermi level within 0.5 eV of the gap.", "Doping only moves the Fermi level in the static crystal's bands, which is crude at 10²¹ per cm³. Phonon drag and polarons are left out, and whether the crystal can be so doped or so heated isn't calculated.", "The remaining notes are on the crystal's structure and ground state.", "The gap in r²SCAN+rVV10 is typically 20 to 30% too narrow, by our tests.", "With spin–orbit coupling a gap in r²SCAN+rVV10 is usually too narrow, so it needn't be nearer the real one than the gap without."], "structure": {"cell": {"a": 4.369, "b": 6.245, "c": 22.054}, "sites": [["Ca", "2a", 0, 0, 0], ["Ca", "4i", 0, 0, 0.2027], ["Ca", "4i", 0, 0, 0.4117], ["Te", "4j", 0.5, 0, 0.0993], ["Te", "4j", 0.5, 0, 0.3052], ["S", "2d", 0.5, 0, 0.5]], "relaxed_in": "r²SCAN+rVV10", "starting_structure": "a calculated one from the Alexandria database"}, "values": {"net_doping_per_cm3": [1e+18, 1e+19, 1e+20, 1e+21], "seebeck_coefficient_microvolt_per_K": {"300 K": [-493, -297, -119, -31], "600 K": [-579, -381, -192, -61], "900 K": [-632, -434, -242, -87]}, "seebeck_coefficient_with_scattering_by_density_of_states_microvolt_per_K": {"300 K": [-447, -255, -96, -16], "600 K": [-537, -340, -154, -32], "900 K": [-585, -388, -196, -50]}, "seebeck_coefficient_by_axis_microvolt_per_K": {"a": {"300 K": [-501, -305, -123, -30], "600 K": [-582, -385, -193, -59], "900 K": [-633, -435, -241, -86]}, "b": {"300 K": [-488, -292, -114, -30], "600 K": [-572, -374, -185, -60], "900 K": [-625, -427, -235, -87]}, "c": {"300 K": [-490, -294, -120, -34], "600 K": [-585, -387, -201, -65], "900 K": [-642, -444, -252, -89]}}, "conductivity_over_relaxation_time_1e18_per_ohm_m_s": {"300 K": [0.066, 0.66, 6.3, 57], "600 K": [0.063, 0.63, 6.2, 57], "900 K": [0.061, 0.61, 6.0, 56]}, "conductivity_over_relaxation_time_by_axis_1e18_per_ohm_m_s": {"a": {"300 K": [0.066, 0.67, 6.7, 60], "600 K": [0.066, 0.66, 6.6, 60], "900 K": [0.065, 0.65, 6.4, 58]}, "b": {"300 K": [0.084, 0.83, 7.7, 62], "600 K": [0.076, 0.76, 7.3, 61], "900 K": [0.071, 0.71, 6.9, 61]}, "c": {"300 K": [0.048, 0.48, 4.5, 50], "600 K": [0.046, 0.46, 4.6, 49], "900 K": [0.046, 0.46, 4.7, 48]}}, "undoped_seebeck_coefficient_microvolt_per_K": {"900 K": -224}, "undoped_seebeck_coefficient_with_scattering_by_density_of_states_microvolt_per_K": {"900 K": 197}, "undoped_seebeck_coefficient_by_axis_microvolt_per_K": {"a": {"900 K": -13}, "b": {"900 K": -365}, "c": {"900 K": -405}}, "undoped_conductivity_over_relaxation_time_1e18_per_ohm_m_s": {"900 K": 0.00024}, "undoped_conductivity_over_relaxation_time_by_axis_1e18_per_ohm_m_s": {"a": {"900 K": 0.00031}, "b": {"900 K": 0.00026}, "c": {"900 K": 0.00016}}, "undoped_carriers_of_each_sign_per_cm3": {"900 K": 2400000000000000.0}, "fermi_level_above_the_conduction_band_bottom_eV": {"300 K": [-0.08, -0.02, 0.07, 0.35], "600 K": [-0.22, -0.1, 0.04, 0.35], "900 K": [-0.38, -0.2, 0.0, 0.33]}, "conductivity_mass_in_electron_masses": {"300 K": [0.43, 0.43, 0.45, 0.49], "600 K": [0.45, 0.45, 0.46, 0.5], "900 K": [0.46, 0.46, 0.47, 0.51]}, "seebeck_mass_in_electron_masses": {"300 K": [0.99, 0.99, 0.96, 1.0], "600 K": [0.97, 0.97, 0.96, 1.0], "900 K": [0.98, 0.98, 0.98, 1.0]}, "highest_power_factor_over_relaxation_time_1e10_W_per_m_K2_s": {"300 K": 9.2, "600 K": 25, "900 K": 46}, "doping_at_that_power_factor_per_cm3": {"300 K": 6e+19, "600 K": 3e+20, "900 K": 5e+20}, "seebeck_coefficient_at_that_power_factor_microvolt_per_K": {"300 K": -151, "600 K": -123, "900 K": -128}, "gap_of_these_bands_eV": 1.63}, "ground_state": {"method": "r²SCAN+rVV10", "program": "dft", "energy_above_hull_meV_per_atom": 41, "magnetic_order": "none"}, "notes_on_the_results": {"notes": ["The bands have a gap of 1.63 eV, against a gap of 1.83 eV without spin–orbit coupling.", "Within 0.3 eV of their bottom, the conduction bands have minima at the zone-boundary point k = (0.5, 0, 0.5) (2 valleys), at the zone-boundary point k = (0, 0, 1) (one valley, 0.02 eV higher) and at a point near k = (0.43, 0, 0) (2 valleys, 0.16 eV higher). Here k is in the reciprocal axes of the conventional cell. Valleys with a barrier of under 15 meV between them count as one. Where two bands cross, the interpolation can make the crossing look like a valley.", "The sums count the calculated bands' states within 1.2 eV of the band edges, with BoltzTraP2's limit on the Fermi function's argument (fd._FD_XMAX) set to 60. For the second set, our script finds the mean squared velocity at each energy in bins of 0.005 meV, on up to eight randomly shifted k-meshes.", "BoltzTraP2 interpolated the bands from 677 k-points that symmetry leaves distinct, and misses further points near the edges by about 1 meV. The crystal's lattice planes lie up to 11.0 Å apart, so each k-point near a band edge was put on a line of 16 across the zone, at right angles to those planes. As a check, the sums were repeated with lines of half as many, and with a Fourier series that is smoother from one line to the next, each time with other random shifts. That changes the given tables of Seebeck coefficients and conductivities by 1% or less, with a coefficient's size taken as at least 86 μV/K and at most 500.", "The undoped values hang on the gap, and the coefficient above all on the assumption that electrons and holes have the same relaxation time. At 900 K the two sets disagree even in its sign, so the bands alone don't settle it. At 900 K they hold only for a perfect crystal, since a real one's defects can outnumber so few carriers. At 300 and 600 K so few carriers cross the gap that they aren't given."]}, "run_times": {"this_property": ["r²SCAN single point, 2 runs (10 atoms): 8 s (36 k-points) and 21 s (120 k-points) on 4 vCPUs (AMD EPYC).", "r²SCAN single point with band energies, 2 runs (10 atoms, 36 k-points): 10 s (bands at 13 k-points) and 18 s (bands at 62 k-points) on 4 vCPUs (AMD EPYC).", "r²SCAN+SOC single point with band energies, 3 runs (10 atoms, 36 k-points): from 23 s (bands at 32 k-points) to 99 s (bands at 119 k-points) on 16 vCPUs (Intel Xeon), summing to 3.5 min.", "r²SCAN+SOC single point with band energies, 2 runs (10 atoms, 36 k-points): 2.2 min (bands at 233 k-points) and 2.4 min (bands at 232 k-points) on 16 vCPUs (Intel Xeon).", "BoltzTraP2, band interpolation and Boltzmann transport, 3 runs (10 atoms, 9 bands): from 10 s (361 irreducible k-points) to 13 s (677 irreducible k-points) on 4 vCPUs (AMD EPYC), summing to 36 s.", "BoltzTraP2, band interpolation and search for valleys (10 atoms, 9 bands, 218 irreducible k-points): 3 s on 4 vCPUs (AMD EPYC).", "Together these used 2.3 vCPU-hours."]}}